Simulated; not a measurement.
{"material": "amorphous Be₂Y₂O₅ on monolayer MoS₂", "family": "amorphous insulators on monolayer channels", "design": {"channel": "MoS2", "host": "Be", "guest": "Y", "share": 0.5, "nitrogen": 0}, "what": "one periodic stack of amorphous Be₂Y₂O₅ and monolayer MoS₂, with two interfaces", "formula": "Be28Mo12Y28H8O74S24", "method": "A stack is periodic, with one perfect trigonal prismatic sheet of 12 formula units between the two faces of a film of the insulator. The film was melted and quenched alone by the learned potential PET-MAD, with every mass set to 25 u, and four hydrogens on each face, which extra anions balance (two H₂O in an oxide). Restraints kept it within 21 Å, the anions apart, and each hydrogen on an anion near its face. That potential, with D3's dispersion, laid the sheet on the film and set the stack's height. Then r²SCAN+rVV10 relaxed its atoms for up to about eight steps at Γ, and r²SCAN at one other k-point lined up the sheet and the film's middle by the potentials at their atoms. The insulator's edges are medians over 6 cells of the glass alone, which PET-MAD quenched and r²SCAN relaxed. They are from PBE0 with 1/ε∞ of exact exchange, in one snapshot of PET-MAD's zero-point and 300 K vibrations. The sheet is cut from the 2H crystal, as r²SCAN+rVV10 relaxes that. Its edges are the free sheet's in HSE06, each moved as spin–orbit coupling moves r²SCAN's. The code is our DFT code, but for the crystal, the spin–orbit shifts and the glass's ε∞, which are VASP's.", "check_against_measurements": {"summary": "This method failed its check, against 20 barriers for holes by photoemission on MoS₂ and WS₂ of one or more layers. A change of insulator was 1.31 eV off (root mean square), where 0.5 was allowed and predicting no change gives 1.28. The values were 1.0 eV off, and the worst, one each of TiO₂ and ZnO, 2.5 eV. Three changes of channel on silica were 0.95 eV off, against 0.57. Six conduction edges by internal photoemission were from 0.4 eV too low to 1.4 eV too high. These figures are from before hydrogen was tethered to the anions in the melt. The channel's gap, which the barrier for electrons subtracts, is unchecked, as are the density, the permittivity and the bonds.", "properties": {}}, "caveats": ["The barriers rest on the dipoles of the film's faces, which the potential and the assumed amount of hydrogen set, and the standard errors leave that out. The potential feels no long-range field, and nothing keeps a film unpolarised. So a stack's barriers are for the film's middle, between faces whose own can differ by 2 eV. An insulator that is grown on a sheet may meet it quite differently, and its screening of the sheet's gap isn't included.", "A stack has a gap if r²SCAN gives it over 0.3 eV at its one k-point. The others are averaged in, and the mean is unsound if they are the majority.", "By our own rule, a cell is partly crystallised if its cations' strongest Bragg peak is over half a perfect crystal's. Glassy ones have 0.15 to 0.4 of it, and some lie between.", "The hybrid's gaps of these glasses can miss those of real films by about 2 eV either way. Silica's is 9.9 eV against a measured 8.9 (Afanas'ev and Stesmans, 2000).", "The quick quench leaves defects in some films, such as molecules of water, or silicon with under four anions."], "this_stack": {"electron_barrier_ev": 3.907, "hole_barrier_ev": 0.582, "r2scan_gap_at_one_k_point_ev": 1.364}, "mean_of_all_stacks": {"electron_barrier_ev": 3.747, "hole_barrier_ev": 0.743, "percent_with_a_gap": 100.0}, "partly_crystallised": false, "strongest_bragg_peak_of_the_cations": 0.197, "closest_pair_across_without_hydrogen": {"atoms": "S–O", "angstrom": 2.96}, "hydrogens_on_no_anion": 0, "oxygens_with_two_or_more_hydrogens": 0, "quench_ps": 14.7, "structure_from_learned_potential": {"lattice_angstrom": [[11.0, 0.0, 0.0], [-5.5, 9.526, 0.0], [0.0, 0.0, 23.149]], "sites_fractional": [["Mo", 0.16, 0.6492, 0.0638], ["S", 0.8297, 0.3172, 0.9955], ["S", 0.8279, 0.3179, 0.1305], ["Mo", 0.329, 0.9867, 0.062], ["S", 0.9962, 0.6507, 0.9957], ["S", 0.9941, 0.6506, 0.1305], ["Mo", 0.1612, 0.1512, 0.0635], ["S", 0.8296, 0.8181, 0.9955], ["S", 0.8284, 0.8167, 0.1301], ["Mo", 0.33, 0.4833, 0.0639], ["S", 0.9957, 0.151, 0.9961], ["S", 0.9941, 0.1492, 0.1308], ["Mo", 0.4986, 0.8177, 0.0631], ["S", 0.1606, 0.4808, 0.9992], ["S", 0.1617, 0.4835, 0.1311], ["Mo", 0.4959, 0.318, 0.0627], ["S", 0.1609, 0.9857, 0.9959], ["S", 0.1611, 0.9835, 0.1301], ["Mo", 0.6634, 0.6508, 0.0623], ["S", 0.328, 0.3175, 0.9961], ["S", 0.3287, 0.3165, 0.1307], ["Mo", 0.8296, 0.984, 0.0631], ["S", 0.4952, 0.65, 0.9958], ["S", 0.4988, 0.6508, 0.1298], ["Mo", 0.6637, 0.1515, 0.0626], ["S", 0.3298, 0.8164, 0.9966], ["S", 0.3295, 0.8198, 0.1276], ["Mo", 0.8292, 0.4839, 0.0627], ["S", 0.4967, 0.1517, 0.995], ["S", 0.4973, 0.1514, 0.129], ["Mo", 0.9946, 0.8169, 0.063], ["S", 0.6629, 0.4841, 0.9951], ["S", 0.6637, 0.4852, 0.1296], ["Mo", 0.9932, 0.3148, 0.0641], ["S", 0.6636, 0.9849, 0.9958], ["S", 0.6637, 0.9855, 0.1305], ["O", 0.3803, 0.4625, 0.7567], ["Be", 0.6763, 0.4425, 0.4252], ["Be", 0.3321, 0.3437, 0.8041], ["Y", 0.3811, 0.6683, 0.4216], ["O", 0.9712, 0.9192, 0.4667], ["Be", 0.6685, 0.1271, 0.2841], ["O", 0.1419, 0.3479, 0.6536], ["O", 0.1292, 0.5353, 0.2942], ["Y", 0.624, 0.1891, 0.4279], ["Y", 0.4023, 0.4136, 0.5198], ["Y", 0.7041, 0.8895, 0.3006], ["O", 0.6518, 0.6786, 0.8351], ["Y", 0.9828, 0.5206, 0.4172], ["Y", 0.6161, 0.5178, 0.7652], ["O", 0.6304, 0.351, 0.3628], ["Y", 0.4392, 0.1002, 0.5706], ["O", 0.5644, 0.5291, 0.5906], ["O", 0.5472, 0.3824, 0.6858], ["Y", 0.8078, 0.2494, 0.8032], ["O", 0.9096, 0.9084, 0.2742], ["O", 0.8686, 0.518, 0.3017], ["O", 0.4651, 0.0645, 0.6584], ["Y", 0.8951, 0.7328, 0.3241], ["O", 0.4184, 0.0154, 0.3949], ["Y", 0.5129, 0.4803, 0.3508], ["Y", 0.1092, 0.0362, 0.544], ["Be", 0.521, 0.9029, 0.5153], ["O", 0.3552, 0.104, 0.2513], ["O", 0.8015, 0.8955, 0.3868], ["Be", 0.3338, 0.9247, 0.4487], ["O", 0.7138, 0.3953, 0.7899], ["Be", 0.876, 0.6587, 0.6559], ["Be", 0.1482, 0.4876, 0.8316], ["O", 0.992, 0.2978, 0.5012], ["O", 0.579, 0.0745, 0.5091], ["Y", 0.9178, 0.1544, 0.6686], ["Be", 0.7227, 0.6403, 0.5826], ["O", 0.7613, 0.1084, 0.4201], ["O", 0.3009, 0.279, 0.3415], ["O", 0.2713, 0.7439, 0.6676], ["O", 0.7403, 0.5978, 0.3991], ["Y", 0.1374, 0.0588, 0.2822], ["O", 0.0224, 0.3448, 0.8384], ["O", 0.0701, 0.8851, 0.7788], ["O", 0.2426, 0.1213, 0.7166], ["O", 0.0937, 0.99, 0.3744], ["Be", 0.144, 0.4337, 0.6004], ["O", 0.5754, 0.1537, 0.8361], ["O", 0.3056, 0.778, 0.3395], ["Be", 0.6118, 0.4305, 0.6222], ["O", 0.5561, 0.8612, 0.3791], ["O", 0.6507, 0.2523, 0.2667], ["Be", 0.7803, 0.8087, 0.6784], ["O", 0.5323, 0.9825, 0.2894], ["Be", 0.9508, 0.777, 0.7464], ["O", 0.2465, 0.4961, 0.547], ["O", 0.1689, 0.4635, 0.4307], ["Be", 0.0395, 0.2162, 0.8197], ["O", 0.798, 0.6276, 0.5295], ["O", 0.6163, 0.3098, 0.5854], ["O", 0.1856, 0.2318, 0.8229], ["O", 0.738, 0.9187, 0.6864], ["O", 0.7802, 0.4035, 0.4595], ["Y", 0.7428, 0.7387, 0.4656], ["O", 0.8976, 0.0978, 0.794], ["Be", 0.9661, 0.0061, 0.4042], ["O", 0.7949, 0.5049, 0.6412], ["O", 0.0653, 0.5751, 0.5027], ["Y", 0.1539, 0.3648, 0.3386], ["Y", 0.5108, 0.8909, 0.6733], ["Y", 0.0689, 0.5445, 0.6985], ["O", 0.5022, 0.5786, 0.449], ["Y", 0.3062, 0.1627, 0.4136], ["O", 0.3645, 0.5642, 0.3362], ["Be", 0.501, 0.2366, 0.2571], ["Be", 0.526, 0.0598, 0.7819], ["Be", 0.4621, 0.9186, 0.3523], ["O", 0.6643, 0.6578, 0.291], ["O", 0.646, 0.0784, 0.7419], ["O", 0.7827, 0.1898, 0.6128], ["Be", 0.1204, 0.4595, 0.4996], ["O", 0.2279, 0.9684, 0.4704], ["Be", 0.3617, 0.5926, 0.7563], ["Be", 0.5763, 0.2883, 0.8225], ["O", 0.2365, 0.5931, 0.8792], ["Y", 0.3208, 0.3054, 0.67], ["O", 0.0077, 0.1724, 0.3964], ["O", 0.7971, 0.1154, 0.3039], ["Y", 0.3319, 0.8973, 0.2459], ["O", 0.6538, 0.8849, 0.4876], ["O", 0.259, 0.9072, 0.8753], ["O", 0.2035, 0.9142, 0.5909], ["O", 0.0008, 0.7097, 0.6978], ["Y", 0.851, 0.4599, 0.5527], ["O", 0.9313, 0.349, 0.3535], ["Y", 0.3456, 0.7908, 0.8272], ["Y", 0.8087, 0.1042, 0.53], ["Be", 0.6895, 0.9422, 0.4198], ["O", 0.3637, 0.8199, 0.4806], ["O", 0.8932, 0.3301, 0.7179], ["Be", 0.7239, 0.3803, 0.3091], ["Y", 0.224, 0.921, 0.688], ["Be", 0.973, 0.4627, 0.3028], ["O", 0.2139, 0.5739, 0.7746], ["O", 0.1992, 0.2301, 0.4771], ["O", 0.5687, 0.8997, 0.8545], ["Be", 0.0837, 0.8902, 0.4304], ["O", 0.5132, 0.3863, 0.2564], ["Y", 0.2378, 0.7241, 0.5687], ["Be", 0.0802, 0.2636, 0.4544], ["Be", 0.1692, 0.788, 0.343], ["O", 0.1292, 0.8354, 0.287], ["Be", 0.8704, 0.1827, 0.368], ["O", 0.3786, 0.715, 0.2423], ["O", 0.4736, 0.8594, 0.5805], ["O", 0.065, 0.747, 0.3948], ["O", 0.4788, 0.7473, 0.754], ["O", 0.0554, 0.5099, 0.6079], ["O", 0.5046, 0.3292, 0.4542], ["Y", 0.6766, 0.265, 0.6763], ["O", 0.8206, 0.7504, 0.6279], ["O", 0.3695, 0.9594, 0.7686], ["Y", 0.2446, 0.0625, 0.8118], ["O", 0.084, 0.2241, 0.2609], ["Be", 0.2929, 0.641, 0.3006], ["O", 0.4516, 0.3132, 0.8184], ["O", 0.9512, 0.068, 0.5864], ["Y", 0.7112, 0.8821, 0.7856], ["O", 0.3158, 0.219, 0.5815], ["O", 0.7934, 0.7424, 0.7382], ["H", 0.983, 0.1838, 0.2573], ["H", 0.3566, 0.6463, 0.2125], ["H", 0.6433, 0.6106, 0.254], ["H", 0.431, 0.3771, 0.2373], ["H", 0.5914, 0.9716, 0.8831], ["H", 0.215, 0.5634, 0.9188], ["H", 0.6058, 0.6655, 0.8717], ["H", 0.1951, 0.8663, 0.907]]}, "structure_after_r2scan": {"lattice_angstrom": [[11.0, 0.0, 0.0], [-5.5, 9.526, 0.0], [0.0, 0.0, 23.149]], "sites_fractional": [["Mo", 0.1461, 0.592, 0.0668], ["S", 0.8146, 0.2588, 0.9993], ["S", 0.8147, 0.2593, 0.1347], ["Mo", 0.3146, 0.9279, 0.0668], ["S", 0.9804, 0.593, 0.9994], ["S", 0.9801, 0.5908, 0.1351], ["Mo", 0.1475, 0.094, 0.0681], ["S", 0.8146, 0.7588, 1.0], ["S", 0.8137, 0.7581, 0.1356], ["Mo", 0.314, 0.4262, 0.0674], ["S", 0.9809, 0.0921, 1.0], ["S", 0.9798, 0.0924, 0.1353], ["Mo", 0.4817, 0.7601, 0.0675], ["S", 0.1469, 0.4245, 0.0002], ["S", 0.1469, 0.4262, 0.135], ["Mo", 0.4813, 0.2597, 0.0676], ["S", 0.1457, 0.9266, 0.0011], ["S", 0.147, 0.9261, 0.1355], ["Mo", 0.648, 0.5923, 0.0673], ["S", 0.3142, 0.2593, 0.0001], ["S", 0.3147, 0.2609, 0.1351], ["Mo", 0.8149, 0.9253, 0.0677], ["S", 0.4812, 0.5932, 0.9999], ["S", 0.4812, 0.5925, 0.1347], ["Mo", 0.6487, 0.0923, 0.0668], ["S", 0.3153, 0.7616, 0.0001], ["S", 0.3117, 0.7593, 0.1332], ["Mo", 0.8142, 0.4255, 0.0669], ["S", 0.4816, 0.0935, 0.9994], ["S", 0.4838, 0.0928, 0.1342], ["Mo", 0.9799, 0.7581, 0.068], ["S", 0.6472, 0.4256, 0.9995], ["S", 0.6494, 0.4264, 0.1347], ["Mo", 0.9807, 0.2587, 0.0673], ["S", 0.6487, 0.9252, 0.9999], ["S", 0.6487, 0.9262, 0.1353], ["O", 0.3797, 0.472, 0.7566], ["Be", 0.684, 0.4575, 0.4232], ["Be", 0.3332, 0.3528, 0.8036], ["Y", 0.3828, 0.6828, 0.4213], ["O", 0.9719, 0.9364, 0.4657], ["Be", 0.6724, 0.1479, 0.2818], ["O", 0.1453, 0.3662, 0.6528], ["O", 0.1453, 0.5561, 0.2854], ["Y", 0.6238, 0.2018, 0.4243], ["Y", 0.4067, 0.4299, 0.519], ["Y", 0.6984, 0.9018, 0.2996], ["O", 0.6511, 0.6912, 0.8345], ["Y", 0.9816, 0.5345, 0.4162], ["Y", 0.6158, 0.5308, 0.7635], ["O", 0.6462, 0.3706, 0.3595], ["Y", 0.4421, 0.1132, 0.5705], ["O", 0.5729, 0.5497, 0.5878], ["O", 0.5458, 0.3982, 0.6836], ["Y", 0.8132, 0.2637, 0.8009], ["O", 0.9109, 0.925, 0.2719], ["O", 0.8818, 0.5413, 0.2975], ["O", 0.4678, 0.0782, 0.6589], ["Y", 0.8982, 0.7517, 0.3233], ["O", 0.4141, 0.0294, 0.3941], ["Y", 0.5174, 0.4935, 0.354], ["Y", 0.1114, 0.0514, 0.5435], ["Be", 0.5229, 0.921, 0.5133], ["O", 0.3593, 0.1196, 0.247], ["O", 0.8016, 0.9093, 0.3853], ["Be", 0.3325, 0.9395, 0.4484], ["O", 0.7125, 0.4047, 0.7843], ["Be", 0.8809, 0.6743, 0.6558], ["Be", 0.1543, 0.4985, 0.832], ["O", 0.9945, 0.3147, 0.4994], ["O", 0.5794, 0.0915, 0.5062], ["Y", 0.9183, 0.1697, 0.6661], ["Be", 0.734, 0.6562, 0.5822], ["O", 0.7656, 0.1265, 0.4173], ["O", 0.3028, 0.2903, 0.3388], ["O", 0.2759, 0.7569, 0.6667], ["O", 0.7495, 0.6143, 0.3997], ["Y", 0.1408, 0.0742, 0.2819], ["O", 0.0257, 0.358, 0.8388], ["O", 0.0726, 0.8906, 0.7821], ["O", 0.2425, 0.131, 0.7167], ["O", 0.0922, 0.0015, 0.373], ["Be", 0.1475, 0.4493, 0.5983], ["O", 0.5823, 0.1681, 0.8363], ["O", 0.3082, 0.7926, 0.3374], ["Be", 0.6137, 0.447, 0.6205], ["O", 0.5566, 0.8784, 0.3784], ["O", 0.6581, 0.2746, 0.2613], ["Be", 0.7875, 0.825, 0.678], ["O", 0.5327, 0.009, 0.2911], ["Be", 0.9545, 0.787, 0.7472], ["O", 0.2505, 0.5118, 0.5451], ["O", 0.1716, 0.4749, 0.4286], ["Be", 0.0414, 0.2278, 0.8205], ["O", 0.8082, 0.6445, 0.5284], ["O", 0.6158, 0.3246, 0.5842], ["O", 0.1874, 0.242, 0.8243], ["O", 0.7433, 0.9343, 0.6857], ["O", 0.7807, 0.4135, 0.4593], ["Y", 0.7455, 0.7537, 0.4659], ["O", 0.8995, 0.1105, 0.7949], ["Be", 0.9656, 0.0209, 0.4027], ["O", 0.7943, 0.5217, 0.6392], ["O", 0.0704, 0.5903, 0.5001], ["Y", 0.1593, 0.3819, 0.335], ["Y", 0.5146, 0.904, 0.6717], ["Y", 0.0752, 0.5561, 0.6968], ["O", 0.507, 0.5964, 0.4481], ["Y", 0.303, 0.1761, 0.4132], ["O", 0.37, 0.5781, 0.3364], ["Be", 0.5049, 0.2545, 0.2552], ["Be", 0.5317, 0.0717, 0.7821], ["Be", 0.4613, 0.9353, 0.3522], ["O", 0.6658, 0.6713, 0.2928], ["O", 0.65, 0.0907, 0.7411], ["O", 0.7857, 0.2091, 0.6102], ["Be", 0.1242, 0.4754, 0.4978], ["O", 0.2272, 0.9833, 0.4706], ["Be", 0.3635, 0.6037, 0.7555], ["Be", 0.5796, 0.3003, 0.8197], ["O", 0.2471, 0.5998, 0.8807], ["Y", 0.3193, 0.3159, 0.6693], ["O", 0.0116, 0.1887, 0.3934], ["O", 0.7985, 0.1313, 0.3012], ["Y", 0.3367, 0.9118, 0.2446], ["O", 0.6562, 0.9023, 0.4863], ["O", 0.2673, 0.9196, 0.8777], ["O", 0.2067, 0.9291, 0.5909], ["O", 0.0048, 0.721, 0.698], ["Y", 0.8533, 0.4707, 0.552], ["O", 0.9429, 0.371, 0.3485], ["Y", 0.3479, 0.8011, 0.8263], ["Y", 0.8109, 0.1213, 0.5276], ["Be", 0.6921, 0.9585, 0.4184], ["O", 0.3644, 0.8349, 0.4793], ["O", 0.8963, 0.3438, 0.716], ["Be", 0.7371, 0.4017, 0.3049], ["Y", 0.2282, 0.9327, 0.6874], ["Be", 0.9891, 0.4886, 0.2984], ["O", 0.217, 0.5871, 0.7754], ["O", 0.2021, 0.2475, 0.476], ["O", 0.5705, 0.9171, 0.8535], ["Be", 0.084, 0.9046, 0.4299], ["O", 0.5089, 0.4008, 0.2553], ["Y", 0.2393, 0.7404, 0.567], ["Be", 0.0855, 0.2845, 0.4515], ["Be", 0.1733, 0.8054, 0.3421], ["O", 0.1359, 0.8555, 0.2861], ["Be", 0.8752, 0.2004, 0.3646], ["O", 0.4249, 0.7503, 0.2483], ["O", 0.4765, 0.8813, 0.5789], ["O", 0.0694, 0.7627, 0.394], ["O", 0.4821, 0.7579, 0.7524], ["O", 0.058, 0.5252, 0.606], ["O", 0.5071, 0.3495, 0.4475], ["Y", 0.6775, 0.2811, 0.6757], ["O", 0.8303, 0.7696, 0.6272], ["O", 0.3745, 0.972, 0.769], ["Y", 0.2472, 0.0723, 0.8117], ["O", 0.0879, 0.2385, 0.2567], ["Be", 0.3082, 0.6605, 0.2996], ["O", 0.454, 0.3237, 0.8177], ["O", 0.9534, 0.0857, 0.5845], ["Y", 0.7132, 0.8963, 0.7846], ["O", 0.3181, 0.2341, 0.5804], ["O", 0.7982, 0.7563, 0.7377], ["H", 0.9865, 0.1971, 0.2539], ["H", 0.4232, 0.6838, 0.2208], ["H", 0.6366, 0.618, 0.2571], ["H", 0.4136, 0.3784, 0.248], ["H", 0.5881, 0.0027, 0.8726], ["H", 0.2231, 0.5651, 0.9194], ["H", 0.5971, 0.6751, 0.8692], ["H", 0.1917, 0.8714, 0.9048]]}, "definitions": "The barrier for holes is the channel's valence edge less the insulator's, and that for electrons is the insulator's conduction edge less the channel's. By our own rule, the glass's valence edge passes over one filled level for every 20 anions, which in oxides usually puts it 0.2 to 0.7 eV under the highest, and with nitrogen can put it further. Its conduction edge passes over up to as many empty levels that are spread over fewer than ten atoms.", "run_times": ["r²SCAN and HSE06 on the channel in our DFT code, 2 runs (3 to 12 atoms): 8 to 30 s each on 16 vCPUs (AMD EPYC, Intel Xeon).", "melt, quench and vibrations of the glass with PET-MAD, 6 runs (117 atoms): 1,626 to 2,444 s each on 4 vCPUs (AMD EPYC).", "r²SCAN relaxation of the glass in our DFT code, 6 runs (117 atoms): 111 to 686 s each on 16 vCPUs (AMD EPYC, Intel Xeon).", "levels of the glass in our DFT code, once with HSE06 and twice with dielectric-dependent PBE0, 6 runs (117 atoms): 167 to 436 s each on 16 vCPUs (AMD EPYC, Intel Xeon).", "melt and quench of the film with PET-MAD, 16 runs (138 atoms): 2,258 to 4,412 s each on 4 vCPUs (AMD EPYC).", "relaxation of the sheet on the film with PET-MAD and D3, 16 runs (174 atoms): 532 to 714 s each on 4 vCPUs (AMD EPYC).", "r²SCAN+rVV10 relaxation of the stack in our DFT code, 16 runs (174 atoms): 68 to 179 s each on 16 vCPUs (AMD EPYC, Intel Xeon)."]}